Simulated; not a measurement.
{"formula": "C6H18N4O6", "space_group": "P2_1/c", "property": "effective masses", "method": {"name": "r²SCAN+rVV10 without spin–orbit coupling or phonons, as the bare bands' conductivity masses, averaged over each edge's carriers at 300 K", "program": "The DFT code and BoltzTraP2 26.3.1"}, "notes": ["A carrier's mass is the harmonic mean over directions.", "The distance to the next band is the least at one k-point, among the states within 0.1 eV of the edge.", "A density-of-states mass gives the effective density of states at 300 K, and can lie under the conductivity mass where a band isn't parabolic.", "Values are capped at 50 mₑ. A heavier mass is only rough, and the interpolation's noise can make it far too light.", "Coordinates of k are in the reciprocal axes of the conventional cell.", "The remaining notes are on the crystal's structure and ground state.", "In a crystal of molecules, the gap in r²SCAN+rVV10 was typically 35 to 45% narrower than by G₀W₀ in our tests."], "caution": "The crystal's structure or ground state is in some doubt; see the notes after the results.", "values": {"electron_mass_mₑ": 8.3, "electron_masses_by_direction_mₑ": {"at 24° from [101]": 4.8, "at 11° from [10−1]": 8.2, "along b": 31}, "electron_density_of_states_mass_mₑ": 7.6, "effective_density_of_conduction_states_at_300_K_per_cm3": 5.3e+20, "conduction_bottom_at": "Γ", "distance_to_the_next_conduction_band_eV": 0.0, "hole_mass_mₑ": 40, "hole_masses_by_direction_mₑ": {"at 5° from c": 24, "at 5° from the normal to the bc plane": 41, "along b": "over 50"}, "hole_density_of_states_mass_mₑ": 23, "effective_density_of_valence_states_at_300_K_per_cm3": 2.8e+21, "valence_top_at": "near k = (0.22, 0, −0.16)", "distance_to_the_next_valence_band_eV": 0.0}, "structure": {"cell": {"a": 5.848, "b": 11.282, "c": 10.137, "beta": 124.9}, "sites": [["C", "4e", 0.121, 0.0149, 0.494], ["C", "4e", 0.1529, 0.4996, 0.3144], ["C", "4e", 0.0944, 0.5417, 0.8488], ["H", "4e", 0.0456, 0.146, 0.166], ["H", "4e", 0.1426, 0.1115, 0.4929], ["H", "4e", 0.1624, 0.049, 0.9104], ["H", "4e", 0.0731, 0.6375, 0.8532], ["H", "4e", 0.134, 0.6792, 0.2551], ["H", "4e", 0.3035, 0.6575, 0.4494], ["H", "4e", 0.3495, 0.0133, 0.8274], ["H", "4e", 0.3163, -0.016, 0.6021], ["H", "4e", 0.2854, -0.0274, 0.3551], ["O", "4e", 0.2521, 0.7295, 0.6532], ["O", "4e", 0.3764, 0.1665, 0.1807], ["O", "4e", 0.4136, 0.2412, 0.8801], ["N", "4e", 0.1332, 0.6282, 0.3395], ["N", "4e", 0.5126, 0.232, 0.3021]], "relaxed_in": "r²SCAN+rVV10", "starting_structure": "a measured one from the Crystallography Open Database"}, "ground_state": {"method": "r²SCAN+rVV10", "program": "dft", "energy_above_hull_meV_per_atom": 338, "magnetic_order": "none"}, "notes_on_the_results": {"notes": ["Holes, whose edge lies at a point near k = (0.22, 0, −0.16): 23.8 mₑ at 5° from c, 40.7 at 5° from the normal to the bc plane and 110 along b, with a harmonic mean of 39.5. Their density-of-states mass, with all bands and valleys, is 23.0 mₑ. At the edge's own wavevector, the next band lies 0.03 eV lower. Among the states within 0.1 eV of the edge, that vertical distance falls to zero.", "The remaining notes are on the crystal's structure and ground state.", "Its volume ends 8% smaller and its cell's a ends 7% shorter than in the measured structure from which it began. The calculation leaves out thermal and zero-point expansion."], "on_the_method": {"known_error": "We have no test on crystals of molecules or on bands as narrow as its electrons' and holes', whose masses depend strongly on the functional, and whose real carriers often hop as small polarons."}}, "run_times": {"this_property": ["r²SCAN+rVV10 single point with band energies, 6 runs (68 atoms, 16 k-points): from 8 s (bands at 1 k-point) to 58 s (bands at 320 k-points) on 16 vCPUs, summing to 3.4 min.", "BoltzTraP2, band interpolation and Boltzmann transport (68 atoms, 8 bands, 253 irreducible k-points): 4 s on 4 vCPUs (AMD EPYC).", "Together these used 54 vCPU-minutes."]}}